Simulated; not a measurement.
{"formula": "MgPtAu2O4", "space_group": "P2/m", "property": "spin–orbit splittings at the band edges", "method": {"name": "r²SCAN with spin–orbit coupling", "program": "dft", "known_error": "In our tests on 11 semiconductors with no atom heavier than tellurium, r²SCAN's split-off energies were typically 5% under the measured ones (in Carrier and Wei, arXiv:cond-mat/0403409), while its gaps are usually too narrow, and its spin splittings have had only one test against measurement (Sakano et al., arXiv:1205.3005)."}, "notes": ["The bands, and so the gap, were made self-consistent with spin–orbit coupling, with no atom moved.", "The crystal has an inversion, which with time reversal keeps every level twofold, so no band's spins are split.", "Coordinates of k are in the reciprocal axes of the conventional cell."], "caution": "The crystal's structure or ground state is in some doubt; see the notes after the results.", "values": {"r²SCAN_gap_without_the_coupling_eV": 0.1, "r²SCAN_gap_with_the_coupling_eV": 0.11, "valence_top_at": "zone-boundary point k = (0.5, 0.5, −0.5)", "conduction_bottom_at": "near k = (0.5, 0.33, −0.5)", "valence_spin_splitting_meV": 0, "valence_spin_splitting_coefficient_α_eV_Å": 0, "conduction_spin_splitting_meV": 0, "conduction_spin_splitting_coefficient_α_eV_Å": 0}, "structure": {"cell": {"a": 5.358, "b": 3.121, "c": 6.373, "beta": 106.46}, "sites": [["Mg", "1a", 0, 0, 0], ["Pt", "1e", 0.5, 0.5, 0], ["Au", "1f", 0, 0.5, 0.5], ["Au", "1g", 0.5, 0, 0.5], ["O", "2m", 0.3981, 0, 0.1625], ["O", "2n", 0.115, 0.5, 0.8354]], "relaxed_in": "r²SCAN", "starting_structure": "a calculated one, made by putting other elements into a structure from the Materials Project or the Crystallography Open Database and relaxing it with the learned potential PET-OMat"}, "ground_state": {"method": "r²SCAN", "program": "dft", "energy_above_hull_meV_per_atom": 0, "magnetic_order": "none"}, "notes_on_the_results": {"notes": ["Without the coupling, neither edge is a threefold level that lies clear of the other bands, so no split-off energy is given.", "The remaining notes are on the crystal's structure and ground state.", "In r²SCAN, a gap as narrow as this crystal's is often half the real one, or less."]}, "run_times": {"this_property": ["r²SCAN+SOC single point with band energies (8 atoms, 140 k-points, with a search for the band edges over many further k-points): 9 s on 16 vCPUs (AMD EPYC)."]}}